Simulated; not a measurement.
{"subject": "InGaZnO₄ with B on 6.25% of the In sites (7.7×10²⁰ cm⁻³)", "series": ["Dopants on 6.25% of the In sites of InGaZnO₄ (7.7×10²⁰ cm⁻³)", "B on In in InGaZnO₄"], "host": {"name": "InGaZnO₄", "space_group": "R3m", "conventional_vectors_ang": {"a": [-1.655, 2.867, 0.0], "b": [3.311, 0.0, 0.0], "c": [0.0, 0.0, -25.765]}, "about": "Its lattice was relaxed beforehand in our DFT code, with r²SCAN. It's a crystal with its Ga and Zn in separate layers. Real IGZO has those mixed, and in transistors is mostly amorphous.", "conduction_edge_at": "Γ", "valence_edge_at": "0.33 of the way from Γ to Z"}, "cell": {"about": "One neutral dopant in a periodic cell with the undoped lattice, so the dopants form an ordered array, all of them substitutional, with no pairs, clusters or compensating defects. It doesn't show whether so much can be dissolved, or how much of it would be active in a real sample. In particular, one neutral dopant can't form a negative DX centre by taking another's electron.", "formula": "Zn16In15Ga16O64B", "nearest_dopants_apart_ang": 11.5, "vectors_ang": [[-6.621, 3.823, 8.588], [6.621, 3.823, 8.588], [0.0, 7.646, -8.588]]}, "structure": {"method": "r²SCAN in VASP 6.6.1 (our patched build), on a k-mesh of 3×3×3, through Γ, with our own optimiser. PBEsol first relaxed 6 starts with no symmetry in a cell of 63 atoms: the dopant on its site, with its neighbours moved out or in, with a bond broken in either of two ways, and shaken. r²SCAN then relaxed the lowest few there, each with the symmetry that it nearly had, and the best once more with no symmetry and a bond stretched. The lowest, and up to three others that might be lower at this concentration, were then relaxed in this cell. A form with less symmetry is taken only if it's lower by about 0.03 eV. In r²SCAN, a dopant whose valence differs from the replaced atom's began with a moment, and unless one is given lost it, or was lower without it. A hybrid's own relaxation, which wasn't run, might trap a carrier that this leaves free.", "site": "In site, beside 6 O", "point_group": "3m", "keeps_the_site's_symmetry": true, "dopant's_move_ang": 0.99, "bonds_ang": ["O 1.419", "O 1.419", "O 1.419", "O 3.012", "O 3.012", "O 3.012"], "the_replaced_atom's_bonds_ang": ["O 2.185", "O 2.185", "O 2.185", "O 2.191", "O 2.191", "O 2.191"], "atoms_near_the_dopant_ang": ["B 0.000 0.000 0.000", "O 1.227 0.708 0.079", "O 0.000 -1.417 0.079", "O -1.227 0.708 0.079", "O 0.000 0.000 2.670", "Zn 1.642 0.948 2.095", "Zn 0.000 -1.896 2.095", "Zn -1.642 0.948 2.095", "O 1.827 -1.055 -2.150", "O 0.000 2.109 -2.150", "O -1.827 -1.055 -2.150", "In 1.592 2.839 -1.032", "In -1.663 -2.798 -1.032", "In -1.592 2.839 -1.032", "In -3.255 -0.041 -1.032", "In 1.663 -2.798 -1.032", "In 3.255 -0.041 -1.032", "O 3.311 -1.912 0.087", "O 0.000 3.823 0.087", "O -3.311 -1.912 0.087", "O 0.000 0.000 -4.078", "O 1.644 -2.842 2.585", "O 3.283 -0.002 2.585", "O -1.644 -2.842 2.585", "O 1.640 2.844 2.586", "O -3.283 -0.002 2.585", "O -1.640 2.844 2.586"], "other_forms": [{"energy_over_it_eV": 0.28, "site": "In site, beside 6 O", "point_group": "m", "keeps_the_site's_symmetry": false, "dopant's_move_ang": 1.11, "bonds_ang": ["O 1.391", "O 1.391", "O 1.422", "O 3.149", "O 3.149", "O 3.242"]}], "notes": ["Another site or form lies close, and the other methods might prefer it."]}, "lattice_strain": {"method": "r²SCAN in VASP 6.6.1 (our patched build): the doped cell's stress, less the undoped cell's and corrected for the plane waves' cutoff and the forces left on its atoms, over the host's stiffness. This is the strain that would free the cell, to first order, averaged over the dopant's orientations. It includes the free carriers' own effect. The bands below are at the undoped lattice, and the gap's further change is the undoped host's under this strain, in r²SCAN.", "known_error": "Against measured lattices, for 17 dopants in Si, Ge, diamond, GaAs, GaSb and two oxides, the median error in the strain over the dopants' density was 0.25 Å³, or 9%, with every sign right, which passed our check. In those oxides, Nb's in SrTiO₃ was 1% too large, and Sn's in In₂O₃ 37% too small. It has no layered host.", "mean_linear_strain_percent": -0.123, "by_axis_percent": {"across c": -0.316, "along c": 0.261}, "linear_strain_over_the_dopants'_density_ang3": -1.61, "gap's_further_change_eV": 0.005}, "bands": {"method": "Each method is a self-consistent run in VASP 6.6.1 (our patched build) on the structure above, with a Gaussian smearing of 0.08 eV and no spin–orbit coupling. Our own script unfolds its orbitals by projecting them on the host's Bloch states. A doped cell's band edge is where most of the weight of the host's edge state has gone, so the dopant's own states may lie in the gap beyond it. Where the dopant splits degenerate states, an edge or valley is the mean of those that fold onto one k-point of the cell. Changes are from the same cell with no dopant, and an edge's own shift is against the mean potential at the cores of the host's atoms beyond the dopant's neighbours. A share on an atom is that of the weight within all the atoms' spheres. Carriers count as free where over half of their orbital (or 35%, if that gives a whole number of them) lies on the host's few states nearest the edge, or nearly all on its nearest dozen, and the edge itself holds some. Two filled orbitals that share one such state evenly count as one. The plane waves reach 430 eV, with the PAW files B_GW, Ga_d_GW, In_d_GW, O_GW and Zn_GW. The array folds host states near the conduction edge onto each other, and the dopant's self-consistent potential mixes them. The scattering potential is the root-mean-square matrix element between those that first become nearly level, about 1.09 eV from the edge and 0.60 Å⁻¹ apart, times the cell's volume. Where a second band is nearly level at the same wavevector, the mean includes the element with it too, which may be zero by symmetry. In the Born approximation the rate of scattering between them goes as its square. It isn't a mobility, and says nothing of scattering between other states. It's left out where the dopant mixes them strongly with further levels.", "known_error": "For 11 isovalent dopants in tetrahedral hosts and In₂O₃, HSE06's change of gap, with the lattice free, always had the measured sign, and a median error of 0.02 eV, or 18% (15 to 34% in the meta-GGAs). It missed our check on the differences between one host's dopants. In our tests on F in ZnO and Al in Si, a cutoff of 620 eV with finer grids moved the meta-GGAs' change of gap, Fermi level and mass by at most 1%. For Al in 54 atoms of Si, a finer k-mesh moved HSE06's by 3%, 1% and under 1%. The array's shape matters. For 147 dopants in two shapes of cell, scaled to one concentration, r²SCAN's change of gap differed by a median of 0.012 eV (28% of it), and for one in ten by over 0.04 eV, or more than its own size. ", "r²SCAN, a meta-GGA": {"k_mesh": "3×3×3, through Γ", "spin": "It was run without spin.", "outcome": "It gives no free carriers.", "undoped_gap_eV": 1.746, "gap_change_eV": -0.022, "conduction_edge": {"shift_eV": -0.003, "weight_kept_percent": 96, "on_the_dopant_percent": 0.4}, "valence_edge": {"shift_eV": 0.019, "weight_kept_percent": 97, "on_the_dopant_percent": 0.0}, "gap_between_the_cell's_filled_and_empty_bands_at_the_k_points_run_eV": 1.724, "conduction_band_at_the_level_that_one_electron_for_each_dopant_would_reach": {"slope_over_the_undoped_band's": 0.97, "with_only_the_seven_nearest_put_down_to_the_array": 0.97, "with_the_array's_own_slowing": 0.96, "weight_kept_percent": 95, "on_the_dopant_percent": 0.4, "on_the_replaced_atom_when_undoped_percent": 1.8}, "scattering_potential_for_electrons_eV_ang3": 69.0}, "TASK, a meta-GGA made for band gaps": {"k_mesh": "3×3×3, through Γ", "spin": "It was run without spin.", "outcome": "It gives no free carriers.", "undoped_gap_eV": 2.672, "gap_change_eV": -0.03, "conduction_edge": {"shift_eV": -0.006, "weight_kept_percent": 96, "on_the_dopant_percent": 0.3}, "valence_edge": {"shift_eV": 0.024, "weight_kept_percent": 97, "on_the_dopant_percent": 0.0}, "gap_between_the_cell's_filled_and_empty_bands_at_the_k_points_run_eV": 2.642, "conduction_band_at_the_level_that_one_electron_for_each_dopant_would_reach": {"slope_over_the_undoped_band's": 0.97, "with_only_the_seven_nearest_put_down_to_the_array": 0.97, "with_the_array's_own_slowing": 0.96, "weight_kept_percent": 95, "on_the_dopant_percent": 0.4, "on_the_replaced_atom_when_undoped_percent": 1.7}, "scattering_potential_for_electrons_eV_ang3": 72.0}, "LAK, a meta-GGA made for gaps and bonding": {"k_mesh": "3×3×3, through Γ", "spin": "It was run without spin.", "outcome": "It gives no free carriers.", "undoped_gap_eV": 1.978, "gap_change_eV": -0.035, "conduction_edge": {"shift_eV": -0.016, "weight_kept_percent": 97, "on_the_dopant_percent": 0.4}, "valence_edge": {"shift_eV": 0.019, "weight_kept_percent": 97, "on_the_dopant_percent": 0.0}, "gap_between_the_cell's_filled_and_empty_bands_at_the_k_points_run_eV": 1.943, "conduction_band_at_the_level_that_one_electron_for_each_dopant_would_reach": {"slope_over_the_undoped_band's": 0.97, "with_only_the_seven_nearest_put_down_to_the_array": 0.97, "with_the_array's_own_slowing": 0.96, "weight_kept_percent": 95, "on_the_dopant_percent": 0.4, "on_the_replaced_atom_when_undoped_percent": 1.8}, "scattering_potential_for_electrons_eV_ang3": 66.0}, "no_result": {"HSE06": "It wasn't run in this cell."}, "agreement": "The methods agree on the number of free carriers. At the undoped lattice the gap narrows in r²SCAN, TASK and LAK."}, "run_times": ["PBEsol relaxation of a doped cell in VASP, 9 runs (63 atoms): 251 to 2,513 s each on 8 vCPUs (AMD EPYC, Intel Xeon).", "r²SCAN relaxation of a doped cell in VASP, 8 runs (63 to 112 atoms): 1,225 to 9,981 s each on 32 vCPUs (AMD EPYC, Intel Xeon).", "r²SCAN bands of the doped cell in VASP (112 atoms): 1,292 s on 32 vCPUs (Intel Xeon).", "r²SCAN bands of the undoped cell in VASP (112 atoms): 1,329 s on 32 vCPUs (Intel Xeon).", "TASK bands of the doped cell in VASP (112 atoms): 2,173 s on 32 vCPUs (AMD EPYC).", "TASK bands of the undoped cell in VASP (112 atoms): 3,031 s on 32 vCPUs (AMD EPYC).", "LAK bands of the doped cell in VASP (112 atoms): 937 s on 32 vCPUs (AMD EPYC).", "LAK bands of the undoped cell in VASP (112 atoms): 1,080 s on 32 vCPUs (Intel Xeon).", "r²SCAN stress of the doped cell in VASP (112 atoms): 3,158 s on 32 vCPUs (AMD EPYC).", "r²SCAN stress of the undoped cell in VASP (112 atoms): 1,818 s on 32 vCPUs (AMD EPYC)."]}